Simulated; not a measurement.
{"what": "The least recoil energy that knocks MoO off a surface, as in sputtering and in the ion step of plasma atomic layer etching", "surface": "a monolayer of MoS₂, then modified (S replaced by 2 O: 4 in the cell, or 2.9 per nm²)", "kick": "It's given to the group MoO, led by its Mo, along the outward normal. All its atoms get the same velocity, whereas a real collision usually hits one. Of a recoil of the Mo alone, only 86% would be the motion of the group as a whole, so its threshold could be quite different.", "series": "Other records change the material, its ending, the modifier, its coverage, the kicked atoms or the angle.", "method": "Born–Oppenheimer molecular dynamics in plane-wave PAW DFT, with r²SCAN in VASP, a cutoff of 400 eV and no dipole correction. It has Γ alone, Gaussian smearing of 0.08 eV, whose free energy it follows, and the PAW files Mo, O and S.", "search": "The kicked atoms are given one common velocity, and the rest start still, at 0 K. Velocity Verlet moves them on VASP's forces, with no thermostat and a time step that keeps each move under about 0.1 Å. As bonds stretch, the electrons are solved again from spin-polarised starts, and a lower state is taken. A trial near the threshold then goes back to about where that state became the lower. The energy that it still gains is added to the outward motion of the kicked atoms and their ligands. A trial ends once the leading atom has turned back, or has come clear, with whatever it carries, by 2.5 Å more than the covalent radii's sum and at least 4 Å, or by 0.8 Å less once it's over the whole slab and pulled by under 0.2 eV/Å. One that does neither in 1.6 ps or 700 steps, or that nears the slab's next image, counts as not leaving. One that is clear counts as leaving if it has energy to spare. That is its kinetic energy along the normal, less the binding that remains and the numerical drift of the total energy, of which a hot molecule, or one with atoms that weren't kicked, is charged only its rise's share. The binding comes from the slab and the fragment calculated apart, each neutral and as it stands. Kicks are tried until one that takes it off and one that doesn't lie within 6%. That assumes that a stronger kick never does less, which can fail where the atom runs into others or can take them with it. Where that seemed likely, a weaker kick was tried too.", "limits": "This is one site and one direction, and counts only the first flight. What leaves is taken to be neutral, and the electrons stay in their lowest state that was found. Their total spin is free to change, which a real flight may be too quick for, and would then cost more. There are no vibrations, which would spread the threshold, and no spin–orbit coupling, which would lower it for a heavy open-shell atom. It isn't the ion energy at which sputtering begins, since an ion passes on only part of its energy, and that has to be turned outwards.", "check_against_measurements": "Three thresholds in r²SCAN were checked against electron-beam damage. A threshold's largest part is the energy to free an atom, which was checked by 24 elements' cohesive energies, without zero-point or spin–orbit terms. In r²SCAN those are a mean of 0.36 eV (6%) off, and the differences between elements 0.51 eV (25%), of which 94% have the right sign. The three thresholds meet the marks that were set beforehand, and those differences miss theirs, of 20%. Neither check has a surface of this sort, so it's unchecked.", "slab": "Mo₁₆O₈S₂₈, over 140 Å². The sheet has the bulk crystal's lattice, and hangs free. The modified layer is the lowest, in r²SCAN+rVV10 in our DFT code, of those that learned potentials proposed after 20,182 trial structures. A plasma leaves a layer that is less ordered, and often thicker. Its lattice is r²SCAN+rVV10's, from our DFT code. Its free atoms were relaxed in r²SCAN in VASP, to a largest force of 0.04 eV/Å.", "threshold_in_r²SCAN": {"eV": 8.96, "between_eV": [8.726, 9.188], "found": "as the middle of those two kicks, to within 2.6%", "the_Mo_leaves_just_above_it_as": "MoO₃S"}, "the_kicked_atoms": {"about": "In r²SCAN, before the kick. Bonds are judged by distance, up to 1.25 times the covalent radii's sum, but none is counted between a compound's cations, and only one for an H on a non-metal. Bader's charges scatter by about 0.1 e between like atoms.", "kicked_mass_Da": 111.9, "depth_of_the_Mo_under_the_highest_atom_Å": 1.53, "bonds_to_the_rest_Å": {"Mo–S": [2.73], "Mo–O": [1.95, 1.96, 1.97]}, "bonds_within_the_group_Å": {"Mo–O": [1.69]}, "Bader_charges_e": {"the_kicked_Mo": 2.11, "the_whole_group": 1.47, "mean_of_the_atoms_that_hold_it": {"O": -1.08, "S": -0.69}}, "the_slab's_gap_on_these_k_points_eV": 0.48, "the_slab's_moment_μB": 0.0}, "frozen_removal_energy": {"about": "The energy to take the kicked atoms far away with every atom frozen, theirs and the slab's, as single points on the r²SCAN structure. The slab and the free atoms are each neutral, and each the lowest that a few starting spins led to. The other methods start from r²SCAN's electronic states, and only rVV10 has long-range dispersion. Nothing relaxes, so it's more than a desorption energy.", "eV": {"r²SCAN": 9.83, "r²SCAN+rVV10": 10.15, "PBEsol": 10.26, "RPBE": 8.43, "HSE06": 9.88}, "the_methods": "agree that it costs energy", "spread_eV": 1.83, "spread_%_of_r²SCAN's": 18.6, "moments_in_r²SCAN_μB": {"free MoO": 4, "the slab that is left": 1.77}}, "trials_in_r²SCAN": [{"kick_eV": 8.726, "outcome": "the Mo turned back", "after_fs": 414, "steps_calculated": 141, "highest_rise_of_the_group's_centre_Å": 4.76, "drift_of_the_total_energy_%_of_the_kick": 3.4}, {"kick_eV": 9.188, "outcome": "MoO₃S leaves", "after_fs": 320, "steps_calculated": 110, "highest_rise_of_the_group's_centre_Å": 5.42, "kinetic_energy_along_the_normal_eV": 0.89, "binding_that_remains_eV": 0.1, "spare_eV": 0.67, "drift_of_the_total_energy_%_of_the_kick": 2.4}, {"kick_eV": 9.674, "outcome": "MoO₃S leaves", "after_fs": 283, "steps_calculated": 98, "highest_rise_of_the_group's_centre_Å": 5.48, "kinetic_energy_along_the_normal_eV": 1.3, "binding_that_remains_eV": 0.14, "spare_eV": 1.04, "drift_of_the_total_energy_%_of_the_kick": 2.0}, {"kick_eV": 14.06, "outcome": "MoO₃S leaves", "after_fs": 171, "steps_calculated": 68, "highest_rise_of_the_group's_centre_Å": 5.6, "kinetic_energy_along_the_normal_eV": 4.92, "binding_that_remains_eV": 0.14, "spare_eV": 4.64, "drift_of_the_total_energy_%_of_the_kick": 1.1}], "the_slowest_flight_that_left": {"about": "In r²SCAN, after the kick of 9.188 eV. The rise, the kinetic energy and the pull are along the normal, for the centre of mass of the kicked atoms with any ligands that hung on them, less any that have broken away. Their moment is that within the PAW spheres, which hold only part of it.", "columns": ["fs", "rise_Å", "kinetic_energy_eV", "the_cell's_potential_energy_eV", "pull_back_eV_per_Å", "moment_μB"], "rows": [[14.53, 0.56, 7.5, 1.48, 4.47, 1.05], [29.45, 1.06, 5.68, 3.14, 3.67, 1.74], [46.9, 1.55, 3.82, 4.6, 3.22, 1.89], [67.9, 2.05, 2.84, 5.13, 1.19, 2.2], [91.9, 2.55, 2.29, 5.94, 1.27, 2.42], [118.9, 3.05, 1.73, 5.73, 0.55, 2.43], [148.9, 3.54, 1.36, 6.41, 1.3, 2.46], [184.9, 4.01, 0.69, 6.61, 0.74, 2.54], [232.89, 4.53, 0.89, 6.73, -0.69, 2.54], [274.89, 5.01, 0.5, 6.69, 1.19, 2.56]], "hardest_pull_eV_per_Å": 4.53, "at_a_rise_of_Å": 0.47, "as_MoO₃S_comes_clear": {"angle_from_the_normal_deg": 27, "kinetic_energy_of_its_sideways_motion_eV": 0.23, "kinetic_energy_of_its_rotation_and_vibration_eV": 0.53, "kinetic_energy_of_the_slab_eV": 0.88, "largest_move_of_an_atom_of_the_slab_Å": 0.49}}, "tests_of_the_method": {"The frozen removal energy in r²SCAN on a shifted 2×2 mesh": {"eV": 9.74, "difference_eV": -0.09, "difference_%": -0.9}}, "structure": {"about": "In Å, with atoms counted from 0.", "cell": [[12.693, 0.0, 0.0], [-6.346, 10.992, 0.0], [0.0, 0.0, 19.3]], "symbols": ["S", "S", "S", "S", "S", "S", "S", "S", "S", "S", "S", "S", "S", "S", "S", "S", "Mo", "Mo", "Mo", "Mo", "Mo", "Mo", "Mo", "S", "Mo", "Mo", "Mo", "Mo", "Mo", "Mo", "S", "S", "S", "S", "S", "O", "S", "S", "S", "Mo", "S", "S", "Mo", "Mo", "O", "O", "O", "O", "O", "S", "O", "O"], "positions": [[1.613, 0.924, 2.03], [-0.036, 3.614, 1.807], [-1.642, 6.42, 1.818], [-3.148, 9.183, 2.039], [4.782, 0.924, 2.059], [3.188, 3.742, 2.019], [1.548, 6.396, 2.061], [0.088, 9.132, 2.046], [7.929, 0.899, 2.062], [6.333, 3.666, 2.051], [4.775, 6.444, 2.029], [3.212, 9.143, 2.077], [11.13, 0.893, 2.003], [9.488, 3.655, 1.937], [7.919, 6.458, 2.006], [6.351, 9.171, 2.049], [-0.012, 1.904, 3.509], [-1.581, 4.589, 3.397], [-3.121, 7.288, 3.517], [-4.747, 10.087, 3.601], [3.181, 1.886, 3.587], [1.409, 4.548, 3.457], [-1.531, 10.057, 3.599], [-3.112, 9.105, 5.125], [1.712, 10.056, 3.592], [0.012, 12.836, 3.624], [6.357, 7.332, 3.581], [4.771, 10.108, 3.586], [3.202, 12.853, 3.556], [1.615, 15.595, 3.553], [7.913, 11.995, 5.118], [0.009, 14.719, 5.127], [-4.697, 6.421, 5.114], [4.801, 11.986, 5.116], [11.106, 11.914, 5.155], [-1.609, 6.328, 4.547], [1.641, 11.911, 5.139], [3.274, 14.726, 5.078], [6.365, 9.18, 5.192], [-0.112, 7.19, 3.483], [1.279, 6.064, 6.491], [3.099, 3.811, 5.067], [4.069, 7.85, 5.828], [-1.556, 15.692, 3.56], [4.897, 6.402, 4.82], [0.069, 6.588, 7.05], [1.123, 6.114, 4.795], [3.264, 9.352, 4.86], [2.329, 7.233, 6.524], [0.093, 9.027, 5.089], [-0.081, 3.693, 4.547], [4.75, 8.08, 7.362]], "held_atoms": [], "kicked_atoms": [42, 51], "direction_of_the_kick": [0, 0, 1], "moves_of_over_0.2_Å_by_the_end_of_the_trial_at_9.188_eV": {"S 0": [0.09, 0.04, 0.36], "S 1": [0.11, 0.11, 0.42], "S 2": [0.12, 0.03, 0.36], "S 3": [0.07, 0.05, 0.33], "S 4": [0.03, 0.05, 0.38], "S 5": [-0.01, 0.03, 0.4], "S 6": [0.07, 0.03, 0.21], "S 7": [0.02, 0.0, 0.32], "S 8": [0.04, 0.05, 0.23], "S 9": [0.05, 0.06, 0.28], "S 11": [0.02, 0.29, -0.09], "S 12": [0.14, 0.17, 0.22], "S 13": [0.07, 0.07, 0.33], "S 14": [0.17, 0.07, 0.23], "Mo 16": [0.1, 0.05, 0.35], "Mo 17": [0.06, 0.05, 0.37], "Mo 18": [0.09, 0.06, 0.33], "Mo 19": [0.04, 0.02, 0.34], "Mo 20": [0.04, 0.05, 0.38], "Mo 21": [0.02, 0.13, 0.48], "Mo 22": [0.07, 0.02, 0.34], "S 23": [0.04, 0.04, 0.33], "Mo 24": [0.06, 0.03, 0.2], "Mo 25": [0.07, 0.06, 0.26], "Mo 28": [0.05, 0.04, 0.28], "Mo 29": [0.04, 0.05, 0.3], "S 30": [0.05, -0.02, 0.36], "S 31": [0.06, 0.05, 0.29], "S 32": [0.03, 0.1, 0.24], "S 33": [0.06, -0.05, 0.2], "S 34": [0.12, 0.07, 0.35], "O 35": [0.08, 0.02, 0.41], "S 36": [0.07, 0.02, 0.25], "S 37": [0.03, 0.03, 0.3], "Mo 39": [0.11, -0.02, 0.41], "S 40": [0.96, 0.23, 1.88], "S 41": [0.05, 0.1, 0.41], "Mo 42": [-1.69, -0.81, 5.42], "Mo 43": [0.07, 0.07, 0.24], "O 44": [-0.02, -0.09, 0.19], "O 45": [1.13, 0.72, 1.6], "O 46": [0.16, 0.11, 0.26], "O 48": [0.53, -1.42, 3.16], "S 49": [0.12, 0.02, 0.37], "O 50": [0.04, 0.08, 0.42], "O 51": [-1.82, -1.54, 5.39]}}, "run_times": ["r²SCAN relaxation in VASP (52 atoms): 2,535 s on 16 vCPUs (AMD EPYC).", "single point in VASP (r²SCAN), 7 runs (47 to 52 atoms): 133 to 549 s each on 16 vCPUs (AMD EPYC, Intel Xeon).", "single points of a free atom or molecule in VASP, in several spin states (r²SCAN), 4 runs (2 to 5 atoms): 300 to 717 s each on 16 vCPUs (AMD EPYC).", "a leg of a r²SCAN trajectory in VASP, 13 runs (52 atoms): 1,707 to 4,967 s each on 16 vCPUs (AMD EPYC, Intel Xeon).", "single points in VASP (r²SCAN, r²SCAN+rVV10, PBEsol, RPBE), 2 runs (50 to 52 atoms): 280 to 390 s each on 16 vCPUs (AMD EPYC).", "single points of a free atom or molecule in VASP, in several spin states (r²SCAN, r²SCAN+rVV10, PBEsol, RPBE) (2 atoms): 515 s on 16 vCPUs (AMD EPYC).", "r²SCAN single point in VASP, with Bader's charges by critic2 (52 atoms): 250 s on 16 vCPUs (AMD EPYC).", "single points in VASP (r²SCAN, HSE06), 2 runs (50 to 52 atoms): 701 to 874 s each on 16 vCPUs (AMD EPYC, Intel Xeon).", "single points of a free atom or molecule in VASP, in several spin states (r²SCAN, HSE06) (2 atoms): 322 s on 16 vCPUs (AMD EPYC)."]}